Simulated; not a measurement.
{"formula": "Nb3Ag2", "space_group": "I4/mmm", "property": "orbital make-up of the electronic states", "method": {"name": "r²SCAN, with Löwdin's projections of the states", "program": "our DFT code", "known_error": "In our tests on 61 crystals, our DFT code and VASP agreed within 0.05 eV on a centre and 1 point on a share nine times in ten, but another choice of orbitals often changes a share by 10 to 60% of itself, and typically moves a centre by 0.1 eV, or by 0.3 for an early metal's d and 0.7 for a metal's p."}, "notes": ["Our DFT code projects the states on free atoms' orbitals, made orthogonal by Löwdin's method, and our own script averages over energy, so counts and shares are approximate.", "A shell's centre is the mean energy of the middle 80% of its filled states, over all its element's atoms, and its marks are the means around their 10% and 90% points. Its count includes its share of the bonds, so a formally empty shell has one too.", "Energies are from the Fermi level, and states are counted down to −12 eV, or −17 for Nb 4d. A shell may have gaps between its marks, so its centre is a mean and needn't be a level. Weight in a distant band can pull a mark far out, and the centre too.", "Densities of states are of both spins, and are converged to about 5%, except beside narrow peaks and in dips. Those at the Fermi level are averaged over about 0.1 eV, so beside a steep edge they take in its tail.", "The rest of the states lies in shells that aren't named, such as most elements' outer s, or in no orbital, as between the atoms. Most metals' empty p shells aren't projected on, so their neighbours' counts and shares take in part of that weight."], "structure": {"cell": {"a": 3.374, "c": 15.528}, "sites": [["Nb", "2a", 0, 0, 0], ["Nb", "4e", 0, 0, 0.4039], ["Ag", "4e", 0, 0, 0.2027]], "relaxed_in": "r²SCAN", "starting_structure": "a calculated one from the Open Quantum Materials Database"}, "values": {"filled_shells": {"Nb 4d": {"electrons_per_atom": 4.3, "centre_eV": -1.88, "lower_mark_eV": -4.2, "upper_mark_eV": -0.5}, "Ag 4d": {"electrons_per_atom": 9.7, "centre_eV": -5.23, "lower_mark_eV": -6.2, "upper_mark_eV": -3.9}}, "states_at_the_fermi_level_per_eV_per_atom": 0.67, "mean_states_per_eV_per_atom_in_ranges_from_the_fermi_level": {"−1.5 to 0 eV": 0.86, "−0.3 to 0 eV": 0.69, "0 to 0.3 eV": 0.57, "0 to 1.5 eV": 0.71}, "shares_at_the_fermi_level_percent": {"Nb 4d": 77, "Ag 4d": 4, "the rest": 19}, "states_at_the_fermi_level_per_eV_per_atom_of_its_element": {"Nb 4d": 0.86, "Ag 4d": 0.065}}, "ground_state": {"method": "r²SCAN", "program": "our DFT code", "energy_above_hull_meV_per_atom": 112, "magnetic_order": "none"}, "notes_on_the_results": {"notes": ["Within 1.5 eV of the Fermi level the density of states, per eV and atom and averaged over about 0.1 eV, is highest (1.29) at −1.15 eV. It stays above half of that from −2.43 to −0.48 eV, which reaches beyond those 1.5 eV. Within 1.5 eV of the Fermi level it is lowest (0.49) at +0.45 eV."]}, "run_times": {"this_property": ["Our DFT code, r²SCAN single point with density of states (5 atoms, 11×11×11 k-mesh, 20×20×20 k-mesh for the density of states): 15 s on 16 vCPUs (AMD EPYC)."]}}